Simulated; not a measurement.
{"formula": "C14H15ClN2", "space_group": "P2_1", "property": "Bader charges", "method": {"name": "r²SCAN+rVV10, with Bader's analysis of the density", "program": "our DFT code", "known_error": "In our tests on over 100 crystals, our DFT code's and VASP's mean charges of an element differed by 0.01 e in the median, and by about 0.3 e at most, in perchlorates, where our DFT code's match a calculation with all the electrons."}, "notes": ["Sites are numbered by element in the order of the structure's list, and are given only where an element's atoms differ by 0.05 e or more.", "A Bader charge is not an oxidation state: in a salt it's usually smaller, and in an alloy it also counts how the atoms share the space.", "Our own script averages the atoms' charges, and gives any maximum of the density on a bond between two like atoms of a non-metal or metalloid to those atoms.", "The remaining notes are on the crystal's structure and ground state.", "In a crystal of molecules, the gap in r²SCAN+rVV10 was typically 35 to 45% narrower than by G₀W₀ in our tests."], "structure": {"cell": {"a": 7.093, "b": 6.854, "c": 12.884, "beta": 96.84}, "sites": [["C", "2a", 0.0204, 0, 0.2289], ["C", "2a", 0.0236, 0.7803, 0.8852], ["C", "2a", 0.0703, 0.189, 0.2015], ["C", "2a", 0.0916, 0.1872, 0.442], ["C", "2a", 0.1237, 0.3979, 0.83], ["C", "2a", 0.1702, 0.6779, 0.9432], ["C", "2a", 0.2192, 0.1117, 0.3693], ["C", "2a", 0.2199, 0.4897, 0.9172], ["C", "2a", 0.2296, 0.4717, 0.3087], ["C", "2a", 0.237, 0.2574, 0.2771], ["C", "2a", 0.4039, 0.5312, 0.3832], ["C", "2a", 0.4003, 0.7806, 0.6978], ["C", "2a", 0.4241, 0.2144, 0.2311], ["C", "2a", 0.4149, 0.9943, 0.667], ["H", "2a", 0.0122, 0.4268, 0.0922], ["H", "2a", 0.0834, 0.8401, 0.3655], ["H", "2a", 0.0987, 0.5004, 0.3433], ["H", "2a", 0.1618, 0.251, 0.8092], ["H", "2a", 0.2244, 0.5608, 0.2378], ["H", "2a", 0.2747, 0.7565, 0.7375], ["H", "2a", 0.2889, 0.037, 0.6146], ["H", "2a", 0.3349, 0.4157, 0.9641], ["H", "2a", 0.3563, 0.0807, 0.4144], ["H", "2a", 0.3797, 0.6909, 0.6269], ["H", "2a", 0.3922, 0.685, 0.4041], ["H", "2a", 0.417, 0.2915, 0.1561], ["H", "2a", 0.4077, 0.4479, 0.4563], ["H", "2a", 0.4322, 0.0586, 0.2137], ["H", "2a", 0.4187, 0.086, 0.7371], ["N", "2a", -0.0135, 0.2382, 0.4982], ["N", "2a", 0.1369, 0.937, 0.317], ["Cl", "2a", 0.2971, 0.7911, 0.051]], "relaxed_in": "r²SCAN+rVV10", "starting_structure": "a measured one from the Crystallography Open Database"}, "values": {"mean_charges_e": {"C": 0.14, "H": 0.05, "N": -1.24, "Cl": -0.28}, "charges_of_unlike_sites_e": {"C1": 0.38, "C2": 0.01, "C3": -0.03, "C4": 0.96, "C5": 0.0, "C6": 0.03, "C7": 0.45, "C8": 0.01, "C9": 0.01, "C10": 0.07, "C11": 0.02, "C12": 0.02, "C13": 0.01, "C14": 0.02, "H1": 0.08, "H2": 0.47, "H3": 0.01, "H4": 0.06, "H5": 0.02, "H6": 0.02, "H7": 0.0, "H8": 0.08, "H9": 0.08, "H10": -0.01, "H11": 0.01, "H12": 0.01, "H13": -0.03, "H14": 0.01, "H15": -0.01, "N1": -1.32, "N2": -1.17}, "mean_basin_volumes_Å3": {"C": 9.0, "H": 6.8, "N": 17.6, "Cl": 31.8}}, "ground_state": {"method": "r²SCAN+rVV10", "program": "our DFT code", "energy_above_hull_meV_per_atom": 207, "magnetic_order": "none"}, "notes_on_the_results": {"notes": ["The basins leave out 5% of the cell, where the density is under 0.001 electrons per bohr³.", "The remaining notes are on the crystal's structure and ground state.", "Its volume ends 6% smaller than in the measured structure from which it began. The calculation leaves out thermal and zero-point expansion."]}, "run_times": {"this_property": ["Our DFT code, r²SCAN+rVV10 single point with Bader charges (64 atoms, 72 k-points): 38 s on 16 vCPUs (AMD EPYC)."]}}